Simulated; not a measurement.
{"formula": "LiBa3TaO6", "space_group": "R-3c", "property": "refractive index and optical absorption", "method": {"name": "r²SCAN by independent particles, moved to HSE06's gap, without excitons, local fields, phonons or spin–orbit coupling", "program": "dft", "known_error": "In our tests on 54 crystals with direct gaps over 1.2 eV, it missed the refractive index measured below the gap by 3% on average, while Abbe numbers were about a quarter too high, and absorption near the edge was often only half the measured."}, "notes": ["The onsets share the error of HSE06's gap. In our tests on 35 oxides of early transition metals to which it gave over 4 eV, HSE06's gap was always wider than the measured one, mostly an edge of absorption, by 1.0 eV on average.", "Coordinates of k are in the reciprocal axes of the conventional cell.", "The remaining notes are on the crystal's structure and ground state.", "In a wide-gap oxide of Ti, V, Nb, Ta, Mo or W, the gap in r²SCAN is typically 0 to 15% below the measured edge of absorption, by our tests."], "values": {"refractive_index_at_long_wavelengths": 1.95, "electronic_permittivity": 3.82, "refractive_index_at_589_nm": 1.99, "birefringence_at_long_wavelengths": 0.0, "birefringence_at_589_nm": 0.001, "abbe_number": 35, "onset_of_direct_absorption_at_1_per_μm_eV": 5.03, "onset_above_band_gap_eV": 0.17, "onset_of_direct_absorption_at_10_per_μm_eV": 5.57, "direct_absorption_at_589_nm_per_μm": 0, "efficiency_of_an_ideal_solar_cell_0.5_μm_thick_by_direct_absorption_percent": 0.0}, "structure": {"cell": {"a": 10.331, "c": 11.512}, "sites": [["Li", "6a", 0, 0, 0.25], ["Ba", "18e", 0.3517, 0, 0.25], ["Ta", "6b", 0, 0, 0], ["O", "36f", 0.0204, 0.1661, 0.3973]], "relaxed_in": "r²SCAN", "starting_structure": "a guess, made by putting other elements into another crystal's structure, and relaxing or resizing it with learned potentials"}, "ground_state": {"method": "r²SCAN", "program": "dft", "energy_above_hull_meV_per_atom": 0, "magnetic_order": "none"}, "notes_on_the_results": {"notes": ["Every transition is moved up by 1.00 eV, which makes the least direct gap 4.87 eV, as in HSE06. That is also its band gap, to within 0.02 eV.", "The transition across r²SCAN's least direct gap, at the zone-boundary point k = (0.5, 0.5, 0), is forbidden or nearly so: its Kane energy 2|p|²/m is under 0.01 eV. The first transition at that point whose mean Kane energy is 1 eV or more lies 1.28 eV higher.", "The polarisations' onsets lie close together: their spread, from where one reaches 1 per μm to where all do, is 0.02 eV.", "Up to 12 eV, the mean ε₂, smoothed by 0.1 eV, has 5 peaks, of which the lowest in energy and the most prominent are 4.3 at 6.5 eV, 4.7 at 7.1 eV, 4.1 at 8.4 eV and 4.2 at 10.2 eV."]}, "run_times": {"this_property": ["HSE06 single point with band energies (22 atoms, 3×3×3 k-mesh, bands at 4 k-points): 77 s on 16 vCPUs (Intel Xeon).", "r²SCAN single point with independent-particle optics (22 atoms, 54 k-points, 195 bands, k·p interpolation between the k-points): 65 s on 4 vCPUs (Intel Xeon).", "r²SCAN single point with independent-particle optics (22 atoms, 54 k-points, 1 k-point for the optics, 81 empty bands): 33 s on 4 vCPUs (Intel Xeon).", "Together these used 27 vCPU-minutes."]}}